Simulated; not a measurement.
{"title": "The resistivity that dilute Ti adds to CoSi2", "method": "Plane-wave PAW DFT in our DFT code, at 570 eV with a Fermi–Dirac smearing of 0.1 eV. In a small cell of 81 sites, r²SCAN relaxed each defect from one or more shaken starts with no symmetry, and the lowest end was searched for lower electronic and magnetic states in each functional but LAK, which is run without spin, and only where r²SCAN finds no moment. A moment that gains under 0.01 eV is dropped. That form, and up to two within 0.2 eV of it, were then relaxed with their symmetry held in a large cell of 192 sites at the crystal's own lattice, which chose between them. The resistivity is that of a lone defect in the infinite metal, to all orders in the large cell's self-consistent potential (on 4×4×4 k-points), and is averaged over its equivalent sites and orientations. One at.% is one defect for each 100 of the crystal's atoms. At the Co site, a separate search in that small cell began with the guest in holes beside the empty site, or in the place of an unlike neighbour that had moved onto it. A few of its lowest new ends were further starts, and were ranked in the large cell too. One is taken if it's lower by about 0.02 eV or more. At the Co site, a lower form of another sort, with the guest well off that site or a host atom off its own, is given separately, as a pair. Its gain is from the final runs, while the energies of the next lowest ends are the relaxations', so the two can differ. PBEsol, RPBE and LAK take the same structure, scaled to their own volume of the crystal. It's the cold, dilute limit, with no phonons, clusters or Kondo effect, and with no spin–orbit coupling unless that is named.", "our tests": "In our r²SCAN tests on about ten symmetric defects in six good metals, a denser mesh or a smearing of 0.04 eV changed the resistivity by at most 2%, and a cell of half the size by at most 4% (or 5% for one very weak scatterer). On 28 impurities' places, about twice as many fresh starts of the same kinds found nothing lower by more than about 0.01 eV, but other kinds of start often did. The functionals' spread is no bound on the error. Every guest between the sites also had a separate search, which began with it in a host atom's place. That found a lower form for about one in twelve, all in compounds, and their records give that form or tell of it. About half of all the guests between the sites also had a wider search in VASP, which led to a form lower than ours for about 4% of them, so some of the rest probably have one too. Where H, B, C, N, O, F, P, S, Cl or Ar stands for a host atom, it was also searched from farther off that site. That found a lower form or pair at about one site in five, as their records say. Other guests had that search only in a few roomy hosts. About 600 of the searched sites also had a wider search in VASP, which led to a still lower form or pair at about 4% of them, so some of the rest probably have one too.", "lab check": "This method passed its lab check on elemental metals. The main method differed from the measured residual resistivities of 67 solutes and vacancies, in 12 elemental metals, by 30% on average, where our limit for passing is 35%. The 6 vacancies were off by a factor of 1.6 on average (5 too high), and the 12 solutes in cobalt by a factor of 1.6 on average (11 too low). The worst was a magnetic solute, too low by a factor of 4.9 in r²SCAN, but within a quarter in three other functionals. The main method differed from 6 less certain values, among them Ru's only two, by a factor of 2.3 on average. We found no measurement for Rh, Ir or a compound.", "host": {"formula": "CoSi2", "structure": "fluorite", "space group": "Fm-3m (225)", "a, b and c in r²SCAN, Å": [5.316, 5.316, 5.316]}, "defects": [{"defect": "Ti between the sites", "the added resistivity in the dilute limit, in µΩ·cm per at.%, as a mean over directions": {"r²SCAN": 5.79, "PBEsol": 6.01, "RPBE": 5.86, "LAK": 5.51}, "the methods' range, as % of their mean": 9, "that resistivity from the small cell, in r²SCAN": {"relaxed": 5.81}, "the relaxed defect, in r²SCAN": {"nearest atoms' distances from it, Å (and those of their sites in the perfect crystal)": ["8 Si at 2.48 (2.30)", "6 Co at 2.62 (2.66)"], "largest move of a host atom, Å": 0.18, "swelling of the crystal at a fixed number of sites, Å³, from the stress": 12.6, "Bader charge, e": 1.29, "host atoms' median Bader charges, e": {"Co": -1.16, "Si": 0.58}}, "search": {"starts": 1}}, {"defect": "Ti off the middle of the Co site", "the added resistivity in the dilute limit, in µΩ·cm per at.%, as a mean over directions": {"r²SCAN": 17.7, "PBEsol": 17.3, "RPBE": 17.4, "LAK": 18.3}, "the methods' range, as % of their mean": 6, "that resistivity from the small cell, in r²SCAN": {"relaxed": 18.4, "with the host's atoms left on their sites": 13.9}, "the relaxed defect, in r²SCAN": {"nearest atoms' distances from it, Å (and those of their sites in the perfect crystal)": ["4 Si at 2.38 (1.93)", "4 Si at 2.77 (2.92)"], "largest move of a host atom, Å": 0.45, "distance from the site's middle, Å": 0.9, "swelling of the crystal at a fixed number of sites, Å³, from the stress": 10.7, "Bader charge, e": 1.13, "host atoms' median Bader charges, e": {"Co": -1.17, "Si": 0.58}}, "search": {"starts": 1}, "doubts": ["Some of these results are doubtful; see the notes after them."], "notes_on_the_results": {"doubts": ["In r²SCAN it's only metastable, since the same atoms are 1.06 eV lower as a pair: Ti in a hole 2.7 Å from a vacancy on the Co site."]}}, {"defect": "Ti on the Si site", "the added resistivity in the dilute limit, in µΩ·cm per at.%, as a mean over directions": {"r²SCAN": 9.16, "PBEsol": 9.41, "RPBE": 8.91, "LAK": 8.82}, "the methods' range, as % of their mean": 7, "that resistivity from the small cell, in r²SCAN": {"relaxed": 9.13, "with the host's atoms left on their sites": 8.16}, "the relaxed defect, in r²SCAN": {"nearest atoms' distances from it, Å (and those of their sites in the perfect crystal)": ["4 Co at 2.35 (2.30)", "6 Si at 2.69 (2.66)"], "largest move of a host atom, Å": 0.05, "swelling of the crystal at a fixed number of sites, Å³, from the stress": 6.0, "Bader charge, e": 1.43, "host atoms' median Bader charges, e": {"Co": -1.16, "Si": 0.58}}, "search": {"starts": 1}}], "lower pairs": [{"defect": "Ti in a hole 2.7 Å from a vacancy on the Co site", "the added resistivity in the dilute limit, in µΩ·cm per at.%, as a mean over directions": {"r²SCAN": 16.2, "PBEsol": 16.0, "RPBE": 16.3, "LAK": 17.0}, "the methods' range, as % of their mean": 6, "its energy less that of Ti off the middle of the Co site, which has the same atoms, eV": {"r²SCAN": -1.06, "PBEsol": -1.09, "RPBE": -0.9}, "that resistivity from the small cell, in r²SCAN": {"relaxed": 16.0, "with the host's atoms left on their sites": 17.7}, "the relaxed defect, in r²SCAN": {"nearest atoms' distances from it, Å (and those of their sites in the perfect crystal)": ["4 Si at 2.46 (2.28)", "4 Si at 2.47 (2.32)", "1 Co at 2.59 (2.63)", "4 Co at 2.61 (2.66)"], "largest move of a host atom, Å": 0.18, "distance from the site's middle, Å": 2.69, "swelling of the crystal at a fixed number of sites, Å³, from the stress": 9.9, "Bader charge, e": 1.23, "host atoms' median Bader charges, e": {"Co": -1.16, "Si": 0.58}}, "search": {"starts": 2, "of which ended in this form": 1, "next lowest ends, in r²SCAN": [{"eV higher, in the large cell": 1.04, "nearest atoms": {"Si": 8}, "shortest distance, Å": 2.38}]}, "doubts": ["Some of these results are doubtful; see the notes after them."], "notes_on_the_results": {"doubts": ["In r²SCAN it lies 0.2 eV above two separate defects, Ti between the sites and a vacancy on the Co site, so it's probably only metastable against parting into those."]}}], "where it sits": {"about": "Each place's energy over the lowest one's, in eV, with any host atom that it replaces returned to the crystal. Vibrations are left out, and this doesn't say how much dissolves. The energies depend on the host's chemical potentials, and are given at the two outer bounds, where one of its own point defects costs nothing. A compound that forms a second phase first can stop an eV or more short of either. A functional is left out if those defects lack it, or if in it they would form by themselves. A place that is lowest at both bounds is lowest at any composition, and otherwise these don't settle it.", "at the bound that is rich in Co": {"between the sites": {"r²SCAN": 0.0, "PBEsol": 0.0, "RPBE": 0.0}, "off the middle of the Co site": {"r²SCAN": 2.7, "PBEsol": 2.59, "RPBE": 2.45}, "on the Si site": {"r²SCAN": 0.73, "PBEsol": 0.81, "RPBE": 0.54}, "in a hole 2.7 Å from a vacancy on the Co site": {"r²SCAN": 1.64, "PBEsol": 1.5, "RPBE": 1.55}}, "at the bound that is rich in Si": {"between the sites": {"r²SCAN": 0.0, "PBEsol": 0.0, "RPBE": 0.0}, "off the middle of the Co site": {"r²SCAN": 1.76, "PBEsol": 1.73, "RPBE": 1.54}, "on the Si site": {"r²SCAN": 1.2, "PBEsol": 1.24, "RPBE": 1.0}, "in a hole 2.7 Å from a vacancy on the Co site": {"r²SCAN": 0.7, "PBEsol": 0.64, "RPBE": 0.64}}, "halfway between those": {"between the sites": {"r²SCAN": 0.0, "PBEsol": 0.0, "RPBE": 0.0}, "off the middle of the Co site": {"r²SCAN": 2.23, "PBEsol": 2.16, "RPBE": 2.0}, "on the Si site": {"r²SCAN": 0.96, "PBEsol": 1.02, "RPBE": 0.77}, "in a hole 2.7 Å from a vacancy on the Co site": {"r²SCAN": 1.17, "PBEsol": 1.07, "RPBE": 1.1}}}, "series": ["The resistivity of Ti between the sites in conductors for wiring", "The resistivity of foreign atoms between the sites of CoSi2", "The resistivity of Ti in place of an atom in conductors for wiring", "The resistivity of foreign atoms on the Co site of CoSi2", "The resistivity of foreign atoms on the Si site of CoSi2", "The resistivity of Ti paired with a vacancy or a displaced atom in conductors for wiring"], "structures, in r²SCAN": {"crystal": {"primitive vectors, Å": [[0.0, 2.658, 2.658], [2.658, 0.0, 2.658], [2.658, 2.658, 0.0]], "atoms, Å": ["Co 0 0 0", "Si 1.329 1.329 1.329", "Si 3.987 3.987 3.987"], "supercell, in primitive vectors": [[4, 0, 0], [0, 4, 0], [0, 0, 4]]}, "Ti between the sites": {"place in the crystal, Å": [2.658, 2.658, 2.658], "nearest atoms, from there": ["Ti 0 0 0", "Si -1.431 -1.431 -1.431", "Si 1.431 1.431 1.431", "Si 1.431 1.431 -1.431", "Si -1.431 -1.431 1.431", "Si 1.431 -1.431 1.431", "Si -1.431 1.431 -1.431", "Si -1.431 1.431 1.431", "Si 1.431 -1.431 -1.431", "Co 0 0 -2.615", "Co 0 -2.615 0", "Co 2.615 0 0", "Co -2.615 0 0", "Co 0 2.615 0", "Co 0 0 2.615"]}, "Ti off the middle of the Co site": {"place in the crystal, Å": [0.0, 0.0, 0.0], "nearest atoms, from there": ["Ti 0 0.904 0", "Si -1.315 -1.155 1.315", "Si 1.315 -1.155 -1.315", "Si 1.315 -1.155 1.315", "Si -1.315 -1.155 -1.315", "Si 1.643 1.405 1.643", "Si -1.643 1.405 -1.643", "Si -1.643 1.405 1.643", "Si 1.643 1.405 -1.643", "Co -2.614 -2.551 0", "Co 0 -2.551 2.614", "Co 0 -2.551 -2.614", "Co 2.614 -2.551 0", "Co 2.623 2.576 0", "Co 0 2.576 -2.623", "Co 0 2.576 2.623", "Co -2.623 2.576 0", "Co 2.779 -0.032 2.779", "Co -2.779 -0.032 -2.779", "Co -2.779 -0.032 2.779", "Co 2.779 -0.032 -2.779", "Si 1.321 -3.933 -1.321", "Si -1.321 -3.933 1.321", "Si -1.321 -3.933 -1.321", "Si 1.321 -3.933 1.321"]}, "Ti on the Si site": {"place in the crystal, Å": [1.329, 1.329, 1.329], "nearest atoms, from there": ["Ti 0 0 0", "Co -1.356 -1.356 -1.356", "Co 1.356 1.356 -1.356", "Co 1.356 -1.356 1.356", "Co -1.356 1.356 1.356", "Si 0 0 2.691", "Si 0 2.691 0", "Si -2.691 0 0", "Si 2.691 0 0", "Si 0 -2.691 0", "Si 0 0 -2.691", "Si 2.661 2.661 0.004", "Si -2.661 -2.661 0.004", "Si 2.661 0.004 2.661", "Si -0.004 -2.661 2.661", "Si -2.661 0.004 -2.661", "Si -0.004 2.661 -2.661", "Si 0.004 2.661 2.661", "Si -2.661 -0.004 2.661", "Si -2.661 2.661 -0.004", "Si 0.004 -2.661 -2.661", "Si 2.661 -0.004 -2.661", "Si 2.661 -2.661 -0.004"]}, "Ti in a hole 2.7 Å from a vacancy on the Co site": {"place of the site that lost its atom, Å": [0.0, 0.0, 0.0], "nearest atoms, from there": ["Si 1.343 1.32 1.32", "Si 1.343 -1.32 -1.32", "Si 1.343 -1.32 1.32", "Si 1.343 1.32 -1.32", "Si -1.232 -1.41 1.41", "Si -1.232 1.41 -1.41", "Si -1.232 1.41 1.41", "Si -1.232 -1.41 -1.41", "Ti -2.689 0 0", "Co -2.635 -2.607 0", "Co -2.635 0 -2.607", "Co -2.635 0 2.607", "Co -2.635 2.607 0", "Co 2.638 2.632 0", "Co 2.638 0 2.632", "Co 2.638 0 -2.632", "Co 2.638 -2.632 0", "Co 0.027 -2.653 2.653", "Co 0.027 2.653 -2.653", "Co 0.027 2.653 2.653", "Co 0.027 -2.653 -2.653", "Si -4.088 1.432 -1.432", "Si -4.088 -1.432 1.432", "Si -4.088 -1.432 -1.432", "Si -4.088 1.432 1.432", "Co -5.276 0 0"]}}, "run_times": ["r²SCAN relaxation of the perfect crystal in our DFT code (3 atoms): 4 s on 8 vCPUs (AMD EPYC).", "r²SCAN relaxations from several starts, without symmetry, in our DFT code, 4 runs (81 to 82 atoms): 391 to 559 s each on 16 vCPUs (AMD EPYC).", "r²SCAN search for lower electronic states in our DFT code, 4 runs (81 to 82 atoms): 158 to 385 s each on 16 vCPUs (AMD EPYC).", "PBEsol stresses of the perfect crystal, for its volume, in our DFT code (3 atoms): 7 s on 8 vCPUs (AMD EPYC).", "PBEsol search for lower electronic states in our DFT code, 4 runs (81 to 82 atoms): 83 to 404 s each on 16 vCPUs (AMD EPYC, Intel Xeon).", "RPBE stresses of the perfect crystal, for its volume, in our DFT code (3 atoms): 8 s on 8 vCPUs (AMD EPYC).", "RPBE search for lower electronic states in our DFT code, 4 runs (81 to 82 atoms): 96 to 245 s each on 16 vCPUs (AMD EPYC, Intel Xeon).", "r²SCAN relaxation in our DFT code, 4 runs (192 to 193 atoms): 80 to 385 s each on 16 vCPUs (AMD EPYC, Intel Xeon).", "r²SCAN residual resistivity in our DFT code, 11 runs (81 to 193 atoms): 35 to 755 s each on 16 vCPUs (AMD EPYC, Intel Xeon).", "PBEsol residual resistivity in our DFT code, 4 runs (192 to 193 atoms): 135 to 371 s each on 16 vCPUs (AMD EPYC, Intel Xeon).", "RPBE residual resistivity in our DFT code, 4 runs (192 to 193 atoms): 116 to 326 s each on 16 vCPUs (AMD EPYC).", "LAK stresses of the perfect crystal, for its volume, in our DFT code (3 atoms): 12 s on 8 vCPUs (AMD EPYC).", "LAK residual resistivity in our DFT code, 4 runs (192 to 193 atoms): 184 to 497 s each on 16 vCPUs (AMD EPYC, Intel Xeon).", "r²SCAN single point on the perfect supercell in our DFT code, 2 runs (81 to 192 atoms): 10 to 18 s each on 16 vCPUs (AMD EPYC).", "PBEsol single point on the perfect supercell in our DFT code (192 atoms): 19 s on 16 vCPUs (AMD EPYC).", "RPBE single point on the perfect supercell in our DFT code (192 atoms): 17 s on 16 vCPUs (AMD EPYC).", "r²SCAN stresses of the perfect crystal, for its volume, in our DFT code (3 atoms): 13 s on 8 vCPUs (AMD EPYC)."]}